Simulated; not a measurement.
{"formula": "MgSnP2", "space_group": "I-42d", "property": "Mössbauer parameters", "of": {"nucleus": "119Sn"}, "method": {"name": "r²SCAN", "program": "dft", "known_error": "In our tests its isomer shifts missed 27 measured ones by 0.12 mm/s on average, and its splittings were typically a quarter off, and too large for tin(II)."}, "notes": ["The parameters are for atoms at rest. The splitting has the sign of eQVzz, for the excited nucleus's tabulated quadrupole moment Q of −132 mb (Stone, IAEA, INDC(NDS)-0833, 2021).", "The isomer shift is against CaSnO₃ or SnO₂, from the density at the nucleus by a straight line that is fitted to measured shifts. How well it ranks similar crystals hasn't been tested.", "Spin–orbit coupling is left out, which can move the gradients at and beside Sn. In our tests it moved some heavy elements' by next to nothing, and Bi's in Bi₂Se₃ by over half.", "The remaining notes are on the crystal's structure and ground state.", "The gap in r²SCAN is typically 20 to 30% too narrow, by our tests."], "values": {"sites": {"Sn": {"isomer_shift_mm_per_s": 1.58, "quadrupole_splitting_mm_per_s": -0.01, "Vzz_1e21_V_per_m2": 0.125, "asymmetry": 0, "Vzz_axis": "along c"}}}, "structure": {"cell": {"a": 5.901, "c": 11.494}, "sites": [["Mg", "4a", 0, 0, 0], ["Sn", "4b", 0, 0, 0.5], ["P", "8d", 0.2538, 0.25, 0.125]], "relaxed_in": "r²SCAN", "starting_structure": "a calculated one from the Materials Project"}, "ground_state": {"method": "r²SCAN", "program": "dft", "energy_above_hull_meV_per_atom": 0, "magnetic_order": "none"}, "notes_on_the_results": {"notes": ["By Löwdin's projections, Sn's valence shell holds 1.24 s and 2.21 p electrons, of which the p orbital along the axis of Vzz holds 0.73 electrons, and the two across it 0.74 each on average. These counts move charge from anions to cations, so they compare only between sites with like neighbours, and to about 0.03 electron. So small an imbalance says little about the gradient. In a few test crystals an s electron was worth about +3.6 mm/s of shift, and a p electron −0.4."]}, "run_times": {"this_property": ["r²SCAN single point with electric field gradients (8 atoms, 200 k-points): 8 s on 4 vCPUs (AMD EPYC).", "r²SCAN single point (8 atoms, 200 k-points): 12 s on 4 vCPUs (AMD EPYC).", "Together these used 80 vCPU-seconds."]}}